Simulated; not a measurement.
{"formula": "BiF5", "space_group": "C2/c", "property": "effective masses", "method": {"name": "r²SCAN+rVV10 without spin–orbit coupling or phonons, as the bare bands' conductivity masses, averaged over each edge's carriers at 300 K", "program": "The DFT code and BoltzTraP2 26.3.1", "known_error": "We have no test on bands as narrow as its holes', whose masses depend strongly on the functional, and whose real carriers often hop as small polarons, while in our tests the electrons' masses of 12 semiconductors were 8% off HSE06's."}, "notes": ["A carrier's mass is the harmonic mean over directions.", "The distance to the next band is the least at one k-point, among the states within 0.1 eV of the edge.", "Spin–orbit coupling on its heavy atoms can change the masses markedly.", "Coordinates of k are in the reciprocal axes of the conventional cell.", "The remaining notes are on the crystal's structure and ground state.", "The gap of a halide in r²SCAN+rVV10 is typically 25 to 35% too narrow, by our tests."], "caution": "Some of these results are doubtful; see the notes after them.", "values": {"electron_mass_mₑ": 0.97, "electron_masses_by_direction_mₑ": {"at 13° from c": 0.89, "at 13° from the normal to the bc plane": 1.0, "along b": 1.0}, "electron_density_of_states_mass_mₑ": 0.93, "effective_density_of_conduction_states_at_300_K_per_cm3": 2.3e+19, "conduction_bottom_at": "Γ", "distance_to_the_next_conduction_band_eV": 1.28, "hole_mass_mₑ": 21, "hole_masses_by_direction_mₑ": {"at 6° from the normal to the bc plane": 13, "at 6° from c": 30, "along b": 33}, "hole_density_of_states_mass_mₑ": 26, "effective_density_of_valence_states_at_300_K_per_cm3": 3.3e+21, "valence_top_at": "zone-boundary point k = (0.5, 0.5, 0)", "distance_to_the_next_valence_band_eV": 0.0}, "structure": {"cell": {"a": 9.681, "b": 4.891, "c": 7.96, "beta": 115.15}, "sites": [["Bi", "4a", 0, 0, 0], ["F", "4e", 0, 0.1624, 0.25], ["F", "8f", 0.0953, 0.3296, 0.9542], ["F", "8f", 0.2026, 0.1582, 0.6457]], "relaxed_in": "r²SCAN+rVV10", "starting_structure": "a calculated one from the Alexandria database"}, "ground_state": {"method": "r²SCAN+rVV10", "program": "dft", "energy_above_hull_meV_per_atom": 7, "magnetic_order": "none"}, "notes_on_the_results": {"notes": ["HSE06 puts the valence top at zone-boundary point k = (1, 0, 0), so the holes' masses may differ from these.", "The remaining notes are on the crystal's structure and ground state.", "The crystal's relaxation moved far from the starting structure.", "The crystal lies 7 meV per atom above another structure of this formula, a measured one (COD 1537392) in space group I4/m."]}, "run_times": {"this_property": ["r²SCAN+rVV10 single point with band energies, 5 runs (12 atoms, 60 k-points): from 6 s (bands at 104 k-points) to 15 s (bands at 296 k-points) on 16 vCPUs (AMD EPYC), summing to 54 s.", "BoltzTraP2, band interpolation and Boltzmann transport (12 atoms, 10 bands, 522 irreducible k-points): 13 s on 4 vCPUs (AMD EPYC).", "Together these used 15 vCPU-minutes."]}}